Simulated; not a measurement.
{"formula": "BaPt5", "space_group": "P6/mmm", "property": "electric field gradients and quadrupole couplings", "method": {"name": "r²SCAN", "program": "dft", "known_error": "In our tests on 74 crystals, 83 quadrupole couplings of various elements lay typically 10% from the measured ones, and within 25% four times in five, though small ones can be far off."}, "notes": ["The gradients are for atoms at rest. Vzz is the tensor's principal value of largest size. A coupling is the size of eQVzz/h, for the isotope's tabulated quadrupole moment Q (Stone, IAEA, INDC(NDS)-0833, 2021). A site's number counts its element's sites in the structure's order.", "Spin–orbit coupling is left out, which can move the gradients at and beside Pt. In our tests it moved some heavy elements' by next to nothing, and Bi's in Bi₂Se₃ by over half."], "caution": "Some of these results are doubtful; see the notes after them.", "structure": {"cell": {"a": 5.572, "c": 4.323}, "sites": [["Ba", "1a", 0, 0, 0], ["Pt", "2c", "1/3", "2/3", 0], ["Pt", "3g", 0.5, 0, 0.5]], "relaxed_in": "r²SCAN", "starting_structure": "a calculated one from the Materials Project"}, "values": {"sites": {"Ba": {"Vzz_1e21_V_per_m2": 11.0, "asymmetry": 0.0, "Vzz_axis": "along c", "isotope": "137Ba", "quadrupole_coupling_size_MHz": 63.0, "highest_NQR_line_MHz": 31.5}, "Pt1": {"Vzz_1e21_V_per_m2": null}, "Pt2": {"Vzz_1e21_V_per_m2": null}}}, "ground_state": {"method": "r²SCAN", "program": "dft", "energy_above_hull_meV_per_atom": 0, "magnetic_order": "none"}, "notes_on_the_results": {"notes": ["In 10²¹ V/m², Vzz comes out as −13.9 (asymmetry 0.00) at Pt1 and +14.0 (asymmetry 0.80) at Pt2. That isn't given as a value, since it's what is left of large parts that cancel, on which our codes have disagreed."]}, "run_times": {"this_property": ["r²SCAN single point with electric field gradients (6 atoms, 4,275 k-points): 12 s on 16 vCPUs (Intel Xeon).", "r²SCAN single point with electric field gradients (6 atoms, 2,160 k-points): 22 s on 4 vCPUs (Intel Xeon).", "Together these used 4.7 vCPU-minutes."]}}